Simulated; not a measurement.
{"reaction": "Al(SiCl3)Cl2 → AlCl2 + SiCl3", "what": "Loss of SiCl3 from dichloro(trichlorosilyl)aluminium as a radical, in the gas", "ligands": {"SiCl3": "trichlorosilyl"}, "about": "Each species is calculated as one uncharged molecule in vacuum, in its lowest form found, whatever its form in a real solid, liquid or vapour. Molecules are chosen to fill series, and some have never been made.", "series": ["Loss of SiCl3 from M(SiCl3)Cl2 as a radical, in the gas", "Loss of X from AlCl2X as a radical, in the gas"], "method": {"program": "The DFT code, in Gaussian basis sets, with all electrons and scalar relativity (X2C).", "structures": "Shapes, conformers and spins were searched with the learned potential OrbMol-v2. The lowest few of each spin were then relaxed in PBE0-D3(BJ), which also gave the harmonic vibrations. That used x2c-TZVPPall on C and H, and the energies' basis on other atoms.", "energies": "Single points on those structures, each with a search for lower electronic states, in x2c-TZVPPall (quadruple zeta from K on) with added diffuse functions, and with no counterpoise correction. Open shells are unrestricted, and so is a singlet where that lowers it. Each species has the spin that is lowest in ωB97M-V, which is the main method. ωB97M(2) is a double hybrid.", "CCSD(T)": "On restricted Hartree–Fock orbitals, in x2c-TZVPPall, plus MP2's change on going to x2c-QZVPPall with added diffuse functions. Hf to Hg instead have cc-pwCVTZ-PP and cc-pwCVQZ-PP, with core potentials. The valence is correlated, with any shells just under it, and the rest is frozen. It isn't extrapolated to a complete basis.", "thermal_terms": "An ideal gas at 1 bar, of rigid rotors with PBE0-D3(BJ)'s unscaled harmonic vibrations. The entropy of modes under about 100 cm⁻¹ is damped by Grimme's formula. Only one conformer counts, so entropies and free energies of floppy molecules are rough. All the methods share these terms, and the spin–orbit shift.", "charges_and_bond_orders": "Intrinsic charges and spin populations come from the DFT code's own form of intrinsic atomic orbitals, and bond orders are Wiberg–Mayer indices in similar orbitals.", "spin_orbit_coupling": "Only degenerate radicals' first-order lowering is counted, from their PBE0 orbitals, or for a free atom from the DFT code's built-in PBE atom."}, "check_against_measurements": "This reaction counts as unchecked, as the check had too few cases like it. On 36 measured main-group bond enthalpies (nearly all to H, halogens or alkyls, and none of them to Ga or In), ωB97M-V is off by a mean of 10 kJ/mol (3.1%), and passes the marks that were set beforehand.", "check_of_the_search": "Of 139 random reactions that were searched again, with 2.5 times the effort and other random starts, 0 of 263 species and 2 of 32 saddles came out over 4 kJ/mol lower. The largest fall in a barrier was 41 kJ/mol (13%). The reaction enthalpies moved by a mean of 0.1 kJ/mol (0.04%). That leaves out 1 whose repeat hadn't ended.", "products_less_reactants": {"enthalpy_at_298_K_kJ_per_mol": {"ωB97M-V": 295.8, "PBE0-D3(BJ)": 278.5, "r²SCAN-D4": 264.0, "ωB97M(2)": 291.2, "CCSD(T)": 293.9}, "agreement": "The 5 values agree on its sign. They span 32 kJ/mol, or 11% of ωB97M-V's.", "its_parts_kJ_per_mol": {"ωB97M-V electronic energy": 302.1, "spin–orbit shift": 0.0, "PBE0-D3(BJ) zero-point energy": -5.1, "heating to 298 K": -1.2}, "PBE0-D3(BJ)_entropy_at_298_K_J_per_mol_K": 171, "ωB97M-V_Gibbs_energy_at_1_bar_kJ_per_mol": {"298 K": 245, "500 K": 207, "700 K": 170}, "D3(BJ)_dispersion's_part_of_PBE0's_value_kJ_per_mol": 11.3}, "the_broken_bond_in_PBE0-D3(BJ)": {"ligand": "SiCl3", "distances_Å": {"Al–Si": 2.432}, "bond_order": 0.82, "relaxed_force_constant_N_per_m": 145, "ligand's_intrinsic_charge_e": -0.11, "ligand's_Bader_charge_e": -0.63, "electronic_energy_to_part_the_unrelaxed_fragments_kJ_per_mol": 285, "their_relaxation_afterwards_kJ_per_mol": {"the rest": -1, "the ligand": -1}}, "ceilings_on_the_rate": {"method": "A rough ceiling, as no path was searched: the equilibrium constant, times the rate at which the two products would rejoin if every collision of hard spheres 5 Å across did so, and at most kT/h. A barrier to rejoining, a change of spin or the need to line up makes the real rate lower, perhaps by powers of ten. It's the forward rate alone, in the high-pressure limit, so a small molecule at a reactor's pressure can be far slower, and a surface far faster. The rates aren't checked against measurements, and an error of 10 kJ/mol changes one 8-fold at 300 °C. The methods share their entropies, whose error can be tenfold too, and isn't in the spread.", "200 °C": {"log10_of_the_rate_per_s": {"ωB97M-V": -13.7, "PBE0-D3(BJ)": -11.8, "r²SCAN-D4": -10.2, "ωB97M(2)": -13.2, "CCSD(T)": -13.5}, "spread_across_methods_in_powers_of_ten": 3.5, "in_ωB97M-V": {"set_by": "the products' parting", "ΔH_kJ_per_mol": 293, "log10_of_the_prefactor_of_exp(−ΔH/RT)_per_s": 18.6}}, "300 °C": {"log10_of_the_rate_per_s": {"ωB97M-V": -8.0, "PBE0-D3(BJ)": -6.4, "r²SCAN-D4": -5.1, "ωB97M(2)": -7.6, "CCSD(T)": -7.8}, "spread_across_methods_in_powers_of_ten": 2.9, "in_ωB97M-V": {"set_by": "the products' parting", "ΔH_kJ_per_mol": 292, "log10_of_the_prefactor_of_exp(−ΔH/RT)_per_s": 18.6}}, "400 °C": {"log10_of_the_rate_per_s": {"ωB97M-V": -4.0, "PBE0-D3(BJ)": -2.6, "r²SCAN-D4": -1.5, "ωB97M(2)": -3.6, "CCSD(T)": -3.8}, "spread_across_methods_in_powers_of_ten": 2.5, "in_ωB97M-V": {"set_by": "the products' parting", "ΔH_kJ_per_mol": 290, "log10_of_the_prefactor_of_exp(−ΔH/RT)_per_s": 18.5}}}, "species": [{"species": "Al(SiCl3)Cl2", "name": "dichloro(trichlorosilyl)aluminium", "formula": "AlCl5Si", "spin": "singlet", "starts_relaxed": {"by the learned potential": 24, "by DFT, until clearly higher": 4}, "in_PBE0-D3(BJ)": {"bonds_to_the_centre": [{"ligand": "SiCl3", "count": 1, "distances_Å": {"Al–Si": 2.432}, "bond_order": 0.82, "relaxed_force_constant_N_per_m": 145, "ligand's_intrinsic_charge_e": -0.11}, {"ligand": "Cl", "count": 2, "distances_Å": {"Al–Cl": 2.077}, "bond_order": 0.98, "relaxed_force_constant_N_per_m": 270, "ligand's_intrinsic_charge_e": -0.34}], "angles_degrees": {"Cl–Al–Cl": [120], "Cl–Al–Si": [119, 121]}, "centre's_charge_e": {"intrinsic": 0.79, "Bader": 2.24}, "dipole_moment_D": 0.2, "highest_filled_level_eV": -8.5, "orbital_gap_eV": 6.15, "zero_point_energy_kJ_per_mol": 25.3, "entropy_at_298_K_J_per_mol_K": 439, "strongest_harmonic_infrared_bands_[cm⁻¹,km/mol]": [[162, 8], [194, 33], [463, 167], [579, 206], [612, 197]], "atoms_Å": "Al 0.000 0.000 0.000; Cl 1.149 3.132 -1.548; Si 1.557 1.129 -1.488; Cl 1.461 0.397 -3.392; Cl 3.470 0.886 -0.806; Cl -1.167 -1.579 -0.678; Cl -0.148 0.641 1.971"}}, {"species": "AlCl2", "name": "aluminium dichloride", "formula": "AlCl2", "spin": "doublet", "⟨S²⟩_in_ωB97M-V": 0.751, "starts_relaxed": {"by the learned potential": 8, "by DFT, until clearly higher": 3}, "in_PBE0-D3(BJ)": {"bonds_to_the_centre": [{"ligand": "Cl", "count": 2, "distances_Å": {"Al–Cl": 2.101}, "bond_order": 1.0, "relaxed_force_constant_N_per_m": 241, "ligand's_intrinsic_charge_e": -0.36}], "angles_degrees": {"Cl–Al–Cl": [119]}, "centre's_charge_e": {"intrinsic": 0.72, "Bader": 1.63}, "centre's_intrinsic_spin_population": 0.83, "dipole_moment_D": 1.49, "highest_filled_level_eV": -6.72, "orbital_gap_eV": 3.38, "zero_point_energy_kJ_per_mol": 7.0, "entropy_at_298_K_J_per_mol_K": 290, "strongest_harmonic_infrared_bands_[cm⁻¹,km/mol]": [[144, 7], [456, 46], [571, 169]], "atoms_Å": "Al 0.000 0.000 0.000; Cl 0.997 0.455 -1.792; Cl 0.917 -1.303 1.369"}}, {"species": "SiCl3", "name": "trichlorosilyl radical", "formula": "Cl3Si", "smiles": "Cl[Si](Cl)Cl", "spin": "doublet", "⟨S²⟩_in_ωB97M-V": 0.752}], "run_times": ["search over shapes, conformers and spins, with the learned potential OrbMol-v2, 3 runs (3 to 7 atoms): 9 to 29 s each on 4 vCPUs (AMD EPYC).", "PBE0-D3(BJ) relaxations and vibrations, in the DFT code, 3 runs (3 to 7 atoms): 31 to 474 s each on 4 vCPUs (AMD EPYC).", "single points in four functionals, with PBE0's charges and bond orders, in the DFT code, 3 runs (3 to 7 atoms): 10 to 90 s each on 4 vCPUs (AMD EPYC).", "CCSD(T) in a triple-zeta basis, and MP2 in a quadruple-zeta one, in the DFT code (7 atoms): 60 s on 16 vCPUs (AMD EPYC).", "CCSD(T) in a triple-zeta basis, and MP2 in a quadruple-zeta one, in the DFT code (3 atoms): 8 s on 4 vCPUs (AMD EPYC).", "CCSD(T) in a triple-zeta basis, and MP2 in a quadruple-zeta one, in the DFT code (4 atoms): 16 s on 8 vCPUs (AMD EPYC).", "PBE0-D3(BJ) single points of the two unrelaxed fragments, in the DFT code (3 atoms): 6 s on 4 vCPUs (AMD EPYC)."]}